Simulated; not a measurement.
{"material": "TiC on In₂AsP(110)", "family": "semiconductors under one contact", "design": {"semiconductor": "In2AsP", "face": "(110)", "contact": "TiC"}, "name": "TiC on In₂AsP(110)", "semiconductor": "In2AsP", "semiconductor_face": "(110)", "contact": "TiC", "contact_structure": "rock salt", "contact_space_group": "Fm-3m", "spin": "none, so any magnetic order is left out", "terminating_element": null, "segregated_element": null, "method": "Periodic cells of alternating semiconductor and contact, each with two interfaces and its own orientation of the contact, which takes the strain. The learned potential PET-MAD chose each cell's endings and arrangement. Our DFT code then relaxed all but the semiconductor's middle in r²SCAN (PAW, 480 eV). A barrier joins r²SCAN's Fermi level to the bulk's HSE06 band edges through the electrostatic potential in that middle, with spin–orbit coupling in the valence edge. It and the interface energy are means of the cell's two interfaces. The interface energy is against the bulk semiconductor and the strained contact, whose strain energy is the learned potential's, at the chemical potentials given, which are in the middle of any range that is left free, and against the pure element for any added atoms. That with no reservoir has each cell at the potentials that favour it least, of those that the two crystals allow with the difference between the two mixed elements held as given. A relaxation has settled once its forces are under 0.12 eV/Å and the next step promises under 0.03 eV, or once they are under 0.35 eV/Å and two steps have gained under 0.03 eV.", "check_against_measurements": {"summary": "The calculated electron barriers were compared with 84 published values, for cleanly laid metals and a few silicides on 16 semiconductors, and their difference between two semiconductors under one contact was 0.42 eV off (root mean square), or 0.38 eV without two partly finished cases. Diamond, SiC, GaN and ZnO were then set aside, as their barriers had been 0.6 to 1.2 eV off in separate checks of changing the contact, and on the other eleven it was 0.30 eV off, against 0.58 eV for predicting none, with barriers that were 0.16 eV too low on average, and nearly 0.4 eV on ZnS, ZnTe and CdTe. The difference between two contacts on one III–V crystal was worse than predicting none, and so was that between two nitrides or other such compounds on Si or Ge. On Ge, counting a later comparison, six of the seven contacts that were calculated under 0.35 eV measure 0.49 to 0.60. The ordered alloys, InAs, GaSb, AlSb, AlP, BP, BAs, BeTe, CdSe, the polar faces of CdS, compound contacts on any of these but Si and Ge, hole barriers, interface energies and the effect of changing the face are unchecked.", "properties": {"electron barrier": {"bar": "missed, with an error in a change of 0.42 eV, against a bar of 0.40 and 1.50 for predicting no change, once two partly finished cases are counted", "least_change_taken_as_resolved": "0.45 eV"}}, "failed": {"a barrier's change between two contacts on one III–V crystal": "an error in a change of 0.22 eV, against a bar of 0.40 and 0.17 for predicting no change", "a barrier's change between two nitrides or other such compounds on Si or Ge": "an error in a change of 0.36 eV, against a bar of 0.40 and 0.26 for predicting no change"}}, "notes": ["arsenic's chemical potential is against its layers as r²SCAN relaxed them, which lie much further apart than in grey arsenic", "every interface is clean and at 0 K; the search lets the outer 3 to 4 Å of each crystal mix, which for a reactive metal can take up most or all of the contact, as that may be only 11 Å thick", "the search is short and can miss the lowest arrangement, and the barriers have no image lowering or band bending", "the k-mesh is shifted to leave out the zone's centre, so states at a band's very edge aren't sampled; a negative barrier means that the Fermi level lies in the band, and its size is rough", "VASP supplied the band edges' small steps from the k-mesh to the true extrema, and the spin–orbit shift", "the two mixed elements' chemical potentials differ as the energies of formation of InAs and InP do, or as nearly as the contact allows", "In₂AsP is an ordered crystal, which stands for the alloy with equal parts"], "caution": "Some of these results are doubtful; see the notes after them.", "electron_barrier_eV": -0.26, "hole_barrier_eV": 1.01, "hse06_band_gap_eV": 0.75, "interface_energy_J_per_m2": 0.8, "interface_energy_with_no_reservoir_J_per_m2": 1.9, "values_are": "means over the cells", "cells_without_a_result": 0, "barrier_standard_error_eV": 0.12, "barrier_standard_error_is": "from these cells' scatter", "chemical_potentials_against_the_elements_eV": {"In": -0.37, "As": -0.39, "P": -0.37, "Ti": -1.04, "C": -1.04}, "cells": [{"contact_face": "(110)", "contact_strains_percent": [-1.8, -1.9], "area_angstrom2": 51.0, "formula": "C30As13In24P15Ti36", "electron_barrier_eV": -0.38, "hole_barrier_eV": 1.13, "interface_energy_J_per_m2": 0.64, "rough_electron_barriers_at_the_semiconductors_upper_and_lower_faces_from_the_field_in_its_middle_eV": [-0.21, -0.54], "k_mesh": [4, 4, 1], "largest_force_eV_per_angstrom": 0.108, "relaxation_settled": true, "thickest_mixed_layer_angstrom": 0.0, "contact_atoms": 66, "contact_atoms_over_3.6_angstrom_from_the_semiconductors": 44, "structure_from_the_learned_potential": {"lattice_angstrom": [[4.248, 6.001, 0.0], [-4.248, 6.001, 0.0], [0.944, 3.939, 40.666]], "species": ["Ti", "Ti", "C", "C", "Ti", "Ti", "C", "C", "Ti", "Ti", "Ti", "Ti", "C", "C", "C", "C", "Ti", "Ti", "C", "C", "Ti", "Ti", "As", "P", "P", "P", "In", "In", "In", "In", "As", "As", "P", "P", "In", "In", "As", "As", "In", "In", "In", "P", "In", "P", "As", "As", "In", "In", "In", "P", "In", "P", "As", "As", "In", "In", "In", "P", "In", "P", "In", "As", "In", "As", "P", "In", "In", "P", "In", "In", "P", "P", "As", "As", "Ti", "Ti", "Ti", "Ti", "C", "C", "C", "C", "Ti", "Ti", "Ti", "Ti", "C", "C", "Ti", "Ti", "Ti", "Ti", "C", "C", "Ti", "Ti", "Ti", "Ti", "C", "C", "C", "C", "Ti", "Ti", "Ti", "Ti", "C", "C", "C", "C", "Ti", "Ti", "Ti", "Ti", "C", "C", "C", "C"], "cartesian_positions_angstrom": [[-2.128, 8.885, -17.293], [2.152, 8.885, -17.292], [0.011, 8.857, -17.281], [0.011, 11.903, -17.28], [-2.099, 5.879, -17.29], [2.122, 5.879, -17.29], [0.011, 5.894, -17.254], [0.011, 2.866, -17.248], [0.011, 4.388, -15.888], [0.011, 10.379, -15.842], [0.013, 7.474, -15.81], [0.012, 1.278, -15.808], [-2.1, 4.386, -15.693], [2.121, 4.386, -15.693], [2.136, 7.377, -15.575], [-2.113, 7.378, -15.575], [2.213, 5.844, -14.217], [-2.189, 5.844, -14.219], [0.012, 11.87, -14.219], [0.012, 8.857, -14.211], [2.05, 8.918, -14.205], [-2.026, 8.918, -14.206], [0.01, 4.258, -13.307], [0.01, 10.348, -13.205], [2.11, 7.589, -11.927], [-2.081, 7.591, -11.929], [0.013, 6.171, -11.49], [0.014, 0.347, -11.333], [2.13, 8.97, -9.634], [-2.11, 8.97, -9.634], [0.011, 4.501, -9.503], [0.011, 10.512, -9.487], [2.122, 7.524, -7.491], [-2.116, 7.524, -7.49], [0.002, 6.071, -7.382], [0.002, 0.086, -7.365], [0.0, 10.502, -5.309], [0.0, 4.501, -5.309], [-2.124, 8.954, -5.309], [2.124, 8.954, -5.309], [0.0, 0.047, -3.186], [-2.124, 7.501, -3.186], [0.0, 6.048, -3.186], [2.124, 7.501, -3.186], [0.0, 10.502, -1.062], [0.0, 4.501, -1.062], [-2.124, 8.954, -1.062], [2.124, 8.954, -1.062], [0.0, 0.047, 1.062], [-2.124, 7.501, 1.062], [0.0, 6.048, 1.062], [2.124, 7.501, 1.062], [0.0, 10.502, 3.186], [0.0, 4.501, 3.186], [-2.124, 8.954, 3.186], [2.124, 8.954, 3.186], [0.0, 0.047, 5.309], [-2.124, 7.501, 5.309], [0.0, 6.048, 5.309], [2.124, 7.501, 5.309], [2.12, 3.031, 7.352], [0.032, 10.497, 7.433], [2.144, 8.882, 7.445], [-0.025, 4.52, 7.497], [-2.153, 7.536, 9.451], [0.043, 6.163, 9.547], [-4.163, 5.908, 9.675], [2.211, 7.536, 9.678], [1.469, 9.719, 11.078], [-1.833, 8.375, 11.804], [-0.653, 5.23, 11.973], [1.049, 8.285, 13.221], [1.116, 4.556, 13.264], [-3.418, 6.497, 13.354], [-0.919, 6.767, 14.071], [-0.818, 9.805, 14.116], [-1.387, 3.836, 14.122], [2.787, 6.782, 14.185], [-1.166, 8.33, 15.483], [-1.162, 2.322, 15.533], [-1.179, 5.312, 15.54], [3.07, 5.308, 15.591], [0.95, 2.305, 15.635], [-3.295, 5.366, 15.763], [0.959, 8.334, 15.798], [0.946, 5.278, 15.8], [-3.292, 6.853, 17.12], [0.955, 3.782, 17.134], [-1.165, 6.823, 17.156], [-1.167, 9.821, 17.167], [-1.172, 3.817, 17.17], [3.075, 6.82, 17.179], [0.952, 6.811, 17.177], [0.955, 9.834, 17.179], [0.954, 8.322, 18.751], [-3.29, 5.325, 18.747], [0.958, 2.32, 18.732], [0.953, 5.314, 18.753], [-1.169, 5.321, 18.71], [-1.171, 8.316, 18.71], [3.08, 5.317, 18.713], [-1.167, 2.319, 18.714], [-1.17, 9.819, 20.276], [3.083, 6.82, 20.276], [-1.166, 3.82, 20.277], [-1.171, 6.82, 20.275], [-3.293, 6.82, 20.277], [0.955, 3.816, 20.277], [0.955, 6.819, 20.28], [0.955, 9.82, 20.279], [0.956, 5.324, 21.815], [0.956, 8.32, 21.804], [-3.292, 5.317, 21.813], [0.956, 2.319, 21.818], [-1.17, 2.317, 21.846], [-1.168, 5.318, 21.843], [-1.167, 8.318, 21.847], [3.079, 5.318, 21.843]]}, "structure_relaxed_in_r2scan": {"lattice_angstrom": [[4.248, 6.001, 0.0], [-4.248, 6.001, 0.0], [0.943, 3.942, 40.658]], "species": ["Ti", "Ti", "C", "C", "Ti", "Ti", "C", "C", "Ti", "Ti", "Ti", "Ti", "C", "C", "C", "C", "Ti", "Ti", "C", "C", "Ti", "Ti", "As", "P", "P", "P", "In", "In", "In", "In", "As", "As", "P", "P", "In", "In", "As", "As", "In", "In", "In", "P", "In", "P", "As", "As", "In", "In", "In", "P", "In", "P", "As", "As", "In", "In", "In", "P", "In", "P", "In", "As", "In", "As", "P", "In", "In", "P", "In", "In", "P", "P", "As", "As", "Ti", "Ti", "Ti", "Ti", "C", "C", "C", "C", "Ti", "Ti", "Ti", "Ti", "C", "C", "Ti", "Ti", "Ti", "Ti", "C", "C", "Ti", "Ti", "Ti", "Ti", "C", "C", "C", "C", "Ti", "Ti", "Ti", "Ti", "C", "C", "C", "C", "Ti", "Ti", "Ti", "Ti", "C", "C", "C", "C"], "cartesian_positions_angstrom": [[-2.132, 8.885, -17.32], [2.154, 8.883, -17.325], [0.012, 8.864, -17.283], [0.011, 11.9, -17.285], [-2.095, 5.883, -17.327], [2.118, 5.88, -17.323], [0.011, 5.878, -17.272], [0.011, 2.885, -17.27], [0.01, 4.385, -15.897], [0.012, 10.382, -15.866], [0.01, 7.476, -15.818], [0.01, 1.28, -15.816], [-2.104, 4.387, -15.711], [2.125, 4.386, -15.715], [2.135, 7.376, -15.592], [-2.111, 7.377, -15.592], [2.213, 5.824, -14.234], [-2.189, 5.827, -14.238], [0.011, 11.881, -14.237], [0.012, 8.845, -14.218], [2.053, 8.917, -14.215], [-2.027, 8.92, -14.213], [0.013, 4.246, -13.312], [0.014, 10.345, -13.212], [2.12, 7.61, -11.891], [-2.098, 7.613, -11.89], [0.01, 6.184, -11.539], [0.012, 0.328, -11.362], [2.134, 8.98, -9.636], [-2.121, 8.979, -9.636], [0.006, 4.527, -9.512], [0.006, 10.518, -9.48], [2.123, 7.53, -7.472], [-2.117, 7.531, -7.471], [0.003, 6.067, -7.4], [0.004, 0.082, -7.379], [0.0, 10.502, -5.309], [0.0, 4.501, -5.309], [-2.124, 8.954, -5.309], [2.124, 8.954, -5.309], [0.0, 0.047, -3.186], [-2.124, 7.501, -3.186], [0.0, 6.048, -3.186], [2.124, 7.501, -3.186], [0.0, 10.502, -1.062], [0.0, 4.501, -1.062], [-2.124, 8.954, -1.062], [2.124, 8.954, -1.062], [0.0, 0.047, 1.062], [-2.124, 7.501, 1.062], [0.0, 6.048, 1.062], [2.124, 7.501, 1.062], [0.0, 10.502, 3.186], [0.0, 4.501, 3.186], [-2.124, 8.954, 3.186], [2.124, 8.954, 3.186], [0.0, 0.047, 5.309], [-2.124, 7.501, 5.309], [0.0, 6.048, 5.309], [2.124, 7.501, 5.309], [2.144, 3.034, 7.365], [0.032, 10.526, 7.423], [2.129, 8.89, 7.468], [-0.014, 4.514, 7.472], [-2.124, 7.518, 9.418], [0.069, 6.136, 9.563], [-4.16, 5.934, 9.715], [2.196, 7.578, 9.702], [1.426, 9.751, 11.156], [-1.774, 8.346, 11.772], [-0.659, 5.226, 11.96], [1.055, 8.224, 13.23], [1.049, 4.433, 13.337], [-3.416, 6.462, 13.37], [-0.913, 6.771, 14.068], [-0.832, 9.79, 14.083], [-1.392, 3.83, 14.157], [2.808, 6.804, 14.212], [-1.157, 8.329, 15.497], [-1.168, 2.326, 15.56], [-1.174, 5.317, 15.559], [3.068, 5.313, 15.598], [0.954, 2.311, 15.656], [-3.295, 5.363, 15.768], [0.953, 8.338, 15.806], [0.959, 5.286, 15.803], [-3.29, 6.852, 17.13], [0.956, 3.799, 17.148], [-1.161, 6.828, 17.192], [-1.162, 9.824, 17.203], [-1.175, 3.824, 17.215], [3.07, 6.821, 17.23], [0.954, 6.814, 17.194], [0.953, 9.834, 17.19], [0.951, 8.326, 18.76], [-3.291, 5.329, 18.762], [0.96, 2.322, 18.745], [0.951, 5.316, 18.765], [-1.172, 5.324, 18.719], [-1.175, 8.322, 18.716], [3.08, 5.322, 18.721], [-1.168, 2.322, 18.715], [-1.171, 9.826, 20.273], [3.077, 6.824, 20.276], [-1.171, 3.825, 20.275], [-1.17, 6.823, 20.269], [-3.293, 6.827, 20.274], [0.955, 3.818, 20.273], [0.953, 6.822, 20.277], [0.954, 9.827, 20.274], [0.953, 5.32, 21.799], [0.953, 8.323, 21.78], [-3.295, 5.327, 21.797], [0.954, 2.322, 21.787], [-1.172, 2.323, 21.83], [-1.171, 5.323, 21.832], [-1.169, 8.323, 21.834], [3.077, 5.321, 21.832]]}}, {"contact_face": "(100)", "contact_strains_percent": [4.1, -1.9], "area_angstrom2": 76.5, "formula": "C48As18In36P18Ti57", "electron_barrier_eV": -0.13, "hole_barrier_eV": 0.89, "interface_energy_J_per_m2": 0.96, "rough_electron_barriers_at_the_semiconductors_upper_and_lower_faces_from_the_field_in_its_middle_eV": [-0.26, -0.01], "k_mesh": [4, 2, 1], "largest_force_eV_per_angstrom": 0.04, "relaxation_settled": true, "thickest_mixed_layer_angstrom": 0.9, "contact_atoms": 105, "contact_atoms_over_3.6_angstrom_from_the_semiconductors": 67, "structure_from_the_learned_potential": {"lattice_angstrom": [[0.0, 6.001, 0.0], [-12.744, 0.0, 0.0], [6.351, 2.504, 39.997]], "species": ["Ti", "Ti", "Ti", "Ti", "Ti", "C", "C", "Ti", "C", "C", "Ti", "Ti", "C", "C", "C", "C", "Ti", "Ti", "Ti", "Ti", "Ti", "Ti", "Ti", "Ti", "C", "C", "C", "C", "C", "P", "P", "P", "In", "In", "In", "In", "As", "As", "As", "In", "In", "P", "In", "In", "In", "P", "P", "As", "As", "As", "In", "In", "In", "In", "P", "In", "P", "In", "P", "As", "As", "As", "In", "In", "In", "In", "P", "In", "P", "In", "P", "As", "As", "As", "In", "In", "In", "In", "P", "In", "P", "In", "P", "In", "As", "In", "In", "As", "As", "In", "P", "P", "P", "In", "In", "In", "Ti", "In", "In", "As", "As", "As", "C", "C", "C", "Ti", "Ti", "Ti", "Ti", "Ti", "Ti", "Ti", "Ti", "C", "C", "Ti", "C", "C", "C", "C", "C", "C", "Ti", "Ti", "Ti", "Ti", "Ti", "Ti", "Ti", "C", "C", "C", "C", "C", "C", "C", "C", "Ti", "Ti", "Ti", "Ti", "Ti", "Ti", "Ti", "Ti", "C", "C", "C", "C", "C", "C", "C", "C", "Ti", "Ti", "Ti", "Ti", "Ti", "Ti", "Ti", "Ti", "C", "C", "C", "C", "C", "C", "C", "C", "Ti", "Ti", "Ti", "Ti", "Ti", "Ti", "Ti", "Ti"], "cartesian_positions_angstrom": [[-2.115, 3.116, -15.793], [-5.291, 3.117, -15.747], [-11.684, 3.117, -15.747], [-8.487, 0.114, -15.75], [-8.487, 3.118, -15.734], [-6.886, 1.616, -15.673], [-10.089, 1.616, -15.672], [-2.115, 0.106, -15.698], [-6.883, 4.61, -15.655], [-10.092, 4.61, -15.655], [-11.672, 0.114, -15.685], [-5.302, 0.113, -15.685], [-0.528, 1.634, -15.63], [-3.704, 1.634, -15.629], [-3.703, 4.588, -15.608], [-0.528, 4.589, -15.608], [-9.969, 1.595, -13.651], [-7.005, 1.595, -13.651], [-6.999, 4.649, -13.612], [-9.975, 4.65, -13.612], [-0.538, 1.516, -13.594], [-3.692, 1.516, -13.594], [-3.685, 4.721, -13.546], [-0.543, 4.721, -13.547], [-8.488, 3.118, -13.555], [-8.487, 0.11, -13.511], [-2.116, 0.116, -13.505], [-5.288, 0.112, -13.476], [-11.688, 0.113, -13.476], [-11.634, 3.124, -12.822], [-5.343, 3.123, -12.814], [-2.116, 3.069, -12.498], [-5.398, 0.531, -11.221], [-11.602, 0.544, -11.219], [-8.493, 0.501, -11.211], [-2.115, 3.243, -9.823], [-8.485, 4.325, -9.662], [-12.604, 4.629, -9.618], [-4.365, 4.635, -9.616], [-10.659, 2.788, -9.504], [-6.31, 2.795, -9.503], [-2.119, 1.642, -7.612], [-8.492, 5.923, -7.485], [-0.049, 0.085, -7.415], [-4.192, 0.09, -7.412], [-10.596, 1.421, -7.354], [-6.387, 1.423, -7.357], [-8.496, 4.501, -5.309], [-4.248, 4.501, -5.309], [-12.744, 4.501, -5.309], [-10.62, 2.953, -5.309], [-6.372, 2.953, -5.309], [-2.124, 2.953, -5.309], [-8.496, 0.047, -3.186], [-10.62, 1.5, -3.186], [-4.248, 0.047, -3.186], [-6.372, 1.5, -3.186], [-12.744, 0.047, -3.186], [-2.124, 1.5, -3.186], [-8.496, 4.501, -1.062], [-4.248, 4.501, -1.062], [-12.744, 4.501, -1.062], [-10.62, 2.953, -1.062], [-6.372, 2.953, -1.062], [-2.124, 2.953, -1.062], [-8.496, 0.047, 1.062], [-10.62, 1.5, 1.062], [-4.248, 0.047, 1.062], [-6.372, 1.5, 1.062], [-12.744, 0.047, 1.062], [-2.124, 1.5, 1.062], [-8.496, 4.501, 3.186], [-4.248, 4.501, 3.186], [-12.744, 4.501, 3.186], [-10.62, 2.953, 3.186], [-6.372, 2.953, 3.186], [-2.124, 2.953, 3.186], [-8.496, 0.047, 5.309], [-10.62, 1.5, 5.309], [-4.248, 0.047, 5.309], [-6.372, 1.5, 5.309], [-12.744, 0.047, 5.309], [-2.124, 1.5, 5.309], [-6.34, 2.972, 7.37], [-8.5, 4.475, 7.38], [-10.659, 2.968, 7.376], [-2.13, 2.854, 7.495], [-4.235, 4.5, 7.511], [-0.021, 4.496, 7.509], [-8.5, 5.936, 9.501], [-2.13, 1.259, 9.56], [-6.573, 1.718, 9.583], [-10.432, 1.714, 9.592], [-12.592, 5.973, 9.717], [-4.419, 5.981, 9.717], [-2.14, 3.257, 11.166], [-8.504, 2.774, 11.381], [-11.664, 2.762, 11.656], [-5.354, 2.756, 11.661], [-8.506, 5.483, 12.105], [-11.781, 5.661, 12.417], [-5.237, 5.66, 12.414], [-8.51, 2.59, 13.482], [-2.136, 2.617, 13.507], [-2.136, 5.647, 13.565], [-9.999, 1.152, 13.578], [-7.019, 1.152, 13.58], [-10.019, 4.056, 13.599], [-6.996, 4.051, 13.599], [-0.726, 4.149, 13.611], [-3.546, 4.15, 13.611], [-0.729, 1.129, 13.62], [-3.545, 1.13, 13.619], [-10.116, 1.1, 15.608], [-6.905, 1.1, 15.609], [-8.51, 2.616, 15.673], [-3.76, 1.123, 15.645], [-3.759, 4.124, 15.646], [-0.516, 1.122, 15.647], [-0.517, 4.124, 15.648], [-10.116, 4.13, 15.636], [-6.904, 4.13, 15.636], [-2.137, 2.635, 15.743], [-2.137, 5.628, 15.757], [-5.331, 5.623, 15.778], [-11.687, 5.623, 15.78], [-11.688, 2.625, 15.779], [-5.329, 2.624, 15.779], [-8.509, 5.614, 15.801], [-11.69, 5.619, 17.822], [-8.51, 5.617, 17.831], [-5.329, 5.619, 17.822], [-2.138, 5.621, 17.852], [-11.689, 2.617, 17.821], [-8.51, 2.615, 17.83], [-5.331, 2.617, 17.821], [-2.138, 2.62, 17.842], [-10.09, 1.13, 17.856], [-6.928, 1.13, 17.857], [-3.722, 1.123, 17.858], [-0.553, 1.124, 17.859], [-10.091, 4.109, 17.858], [-6.927, 4.11, 17.859], [-3.722, 4.123, 17.86], [-0.553, 4.124, 17.861], [-10.101, 4.118, 20.005], [-6.918, 4.119, 20.005], [-3.736, 4.118, 20.001], [-0.54, 4.118, 20.001], [-10.101, 1.114, 20.005], [-6.918, 1.114, 20.006], [-3.735, 1.118, 20.003], [-0.54, 1.118, 20.003], [-8.509, 5.62, 20.011], [-5.325, 5.622, 20.004], [-2.137, 5.623, 20.008], [-11.693, 5.622, 20.004], [-8.509, 2.619, 20.007], [-5.326, 2.62, 20.005], [-2.137, 2.621, 20.005], [-11.692, 2.62, 20.005], [-8.51, 2.614, 22.177], [-5.331, 2.615, 22.178], [-2.138, 2.616, 22.158], [-11.688, 2.615, 22.178], [-8.509, 5.616, 22.186], [-5.328, 5.617, 22.186], [-2.138, 5.617, 22.159], [-11.69, 5.617, 22.186], [-6.911, 4.106, 22.154], [-3.731, 4.117, 22.146], [-0.542, 4.117, 22.146], [-10.106, 4.106, 22.154], [-6.911, 1.132, 22.157], [-3.732, 1.123, 22.151], [-0.542, 1.123, 22.151], [-10.107, 1.132, 22.157]]}, "structure_relaxed_in_r2scan": {"lattice_angstrom": [[0.0, 6.001, 0.0], [-12.744, 0.0, 0.0], [6.352, 2.459, 40.0]], "species": ["Ti", "Ti", "Ti", "Ti", "Ti", "C", "C", "Ti", "C", "C", "Ti", "Ti", "C", "C", "C", "C", "Ti", "Ti", "Ti", "Ti", "Ti", "Ti", "Ti", "Ti", "C", "C", "C", "C", "C", "P", "P", "P", "In", "In", "In", "In", "As", "As", "As", "In", "In", "P", "In", "In", "In", "P", "P", "As", "As", "As", "In", "In", "In", "In", "P", "In", "P", "In", "P", "As", "As", "As", "In", "In", "In", "In", "P", "In", "P", "In", "P", "As", "As", "As", "In", "In", "In", "In", "P", "In", "P", "In", "P", "In", "As", "In", "In", "As", "As", "In", "P", "P", "P", "In", "In", "In", "Ti", "In", "In", "As", "As", "As", "C", "C", "C", "Ti", "Ti", "Ti", "Ti", "Ti", "Ti", "Ti", "Ti", "C", "C", "Ti", "C", "C", "C", "C", "C", "C", "Ti", "Ti", "Ti", "Ti", "Ti", "Ti", "Ti", "C", "C", "C", "C", "C", "C", "C", "C", "Ti", "Ti", "Ti", "Ti", "Ti", "Ti", "Ti", "Ti", "C", "C", "C", "C", "C", "C", "C", "C", "Ti", "Ti", "Ti", "Ti", "Ti", "Ti", "Ti", "Ti", "C", "C", "C", "C", "C", "C", "C", "C", "Ti", "Ti", "Ti", "Ti", "Ti", "Ti", "Ti", "Ti"], "cartesian_positions_angstrom": [[-2.118, 3.149, -15.764], [-5.289, 3.148, -15.73], [-11.691, 3.148, -15.73], [-8.49, 0.143, -15.754], [-8.49, 3.152, -15.722], [-6.893, 1.65, -15.655], [-10.087, 1.65, -15.655], [-2.118, 0.142, -15.692], [-6.894, 4.65, -15.64], [-10.086, 4.65, -15.64], [-11.661, 0.148, -15.679], [-5.319, 0.148, -15.679], [-0.527, 1.661, -15.602], [-3.709, 1.661, -15.602], [-3.709, 4.628, -15.586], [-0.527, 4.628, -15.586], [-9.968, 1.618, -13.624], [-7.012, 1.618, -13.624], [-6.997, 4.687, -13.594], [-9.983, 4.687, -13.594], [-0.535, 1.543, -13.555], [-3.701, 1.543, -13.555], [-3.697, 4.756, -13.526], [-0.539, 4.756, -13.526], [-8.49, 3.141, -13.554], [-8.49, 0.132, -13.504], [-2.118, 0.144, -13.477], [-5.315, 0.146, -13.444], [-11.665, 0.146, -13.444], [-11.627, 3.152, -12.886], [-5.353, 3.152, -12.886], [-2.118, 3.118, -12.559], [-5.313, 0.687, -11.146], [-11.671, 0.687, -11.146], [-8.491, 0.53, -11.144], [-2.119, 3.149, -9.816], [-8.49, 4.264, -9.687], [-12.639, 4.632, -9.675], [-4.341, 4.634, -9.675], [-10.73, 2.842, -9.414], [-6.248, 2.843, -9.414], [-2.121, 1.619, -7.573], [-8.492, 5.888, -7.526], [-0.055, 0.053, -7.454], [-4.187, 0.053, -7.454], [-10.597, 1.391, -7.326], [-6.388, 1.392, -7.326], [-8.496, 4.501, -5.309], [-4.248, 4.501, -5.309], [-12.744, 4.501, -5.309], [-10.62, 2.953, -5.309], [-6.372, 2.953, -5.309], [-2.124, 2.953, -5.309], [-8.496, 0.047, -3.186], [-10.62, 1.5, -3.186], [-4.248, 0.047, -3.186], [-6.372, 1.5, -3.186], [-12.744, 0.047, -3.186], [-2.124, 1.5, -3.186], [-8.496, 4.501, -1.062], [-4.248, 4.501, -1.062], [-12.744, 4.501, -1.062], [-10.62, 2.953, -1.062], [-6.372, 2.953, -1.062], [-2.124, 2.953, -1.062], [-8.496, 0.047, 1.062], [-10.62, 1.5, 1.062], [-4.248, 0.047, 1.062], [-6.372, 1.5, 1.062], [-12.744, 0.047, 1.062], [-2.124, 1.5, 1.062], [-8.496, 4.501, 3.186], [-4.248, 4.501, 3.186], [-12.744, 4.501, 3.186], [-10.62, 2.953, 3.186], [-6.372, 2.953, 3.186], [-2.124, 2.953, 3.186], [-8.496, 0.047, 5.309], [-10.62, 1.5, 5.309], [-4.248, 0.047, 5.309], [-6.372, 1.5, 5.309], [-12.744, 0.047, 5.309], [-2.124, 1.5, 5.309], [-6.333, 3.021, 7.351], [-8.5, 4.516, 7.397], [-10.668, 3.021, 7.351], [-2.128, 2.886, 7.474], [-4.225, 4.529, 7.493], [-0.032, 4.529, 7.494], [-8.504, 6.066, 9.445], [-2.132, 1.257, 9.473], [-6.501, 1.784, 9.542], [-10.507, 1.786, 9.545], [-12.552, 6.047, 9.685], [-4.456, 6.046, 9.685], [-2.138, 3.128, 11.204], [-8.508, 2.243, 11.445], [-11.661, 2.656, 11.754], [-5.356, 2.654, 11.752], [-8.508, 5.622, 12.097], [-11.803, 5.61, 12.304], [-5.214, 5.61, 12.303], [-8.508, 2.609, 13.543], [-2.138, 2.551, 13.557], [-2.138, 5.604, 13.622], [-10.022, 1.148, 13.622], [-6.995, 1.148, 13.622], [-9.999, 4.065, 13.588], [-7.017, 4.064, 13.588], [-0.728, 4.096, 13.579], [-3.547, 4.096, 13.579], [-0.717, 1.082, 13.637], [-3.558, 1.082, 13.637], [-10.116, 1.084, 15.668], [-6.902, 1.084, 15.669], [-8.509, 2.605, 15.731], [-3.759, 1.098, 15.673], [-3.755, 4.096, 15.659], [-0.516, 1.098, 15.672], [-0.519, 4.096, 15.658], [-10.11, 4.118, 15.661], [-6.908, 4.118, 15.661], [-2.138, 2.603, 15.765], [-2.138, 5.589, 15.775], [-5.333, 5.596, 15.837], [-11.686, 5.596, 15.837], [-11.693, 2.604, 15.817], [-5.325, 2.604, 15.818], [-8.509, 5.604, 15.845], [-11.694, 5.603, 17.856], [-8.51, 5.606, 17.873], [-5.324, 5.603, 17.856], [-2.138, 5.602, 17.871], [-11.696, 2.603, 17.856], [-8.51, 2.607, 17.874], [-5.323, 2.603, 17.856], [-2.138, 2.602, 17.866], [-10.09, 1.115, 17.905], [-6.928, 1.114, 17.906], [-3.718, 1.104, 17.902], [-0.557, 1.104, 17.902], [-10.088, 4.092, 17.902], [-6.931, 4.092, 17.902], [-3.718, 4.098, 17.901], [-0.558, 4.098, 17.901], [-10.103, 4.106, 20.035], [-6.916, 4.106, 20.035], [-3.734, 4.106, 20.024], [-0.541, 4.106, 20.024], [-10.102, 1.104, 20.035], [-6.917, 1.104, 20.035], [-3.734, 1.105, 20.027], [-0.541, 1.105, 20.027], [-8.51, 5.608, 20.034], [-5.326, 5.606, 20.032], [-2.138, 5.603, 20.033], [-11.692, 5.606, 20.032], [-8.51, 2.606, 20.032], [-5.326, 2.607, 20.034], [-2.138, 2.601, 20.026], [-11.693, 2.607, 20.034], [-8.51, 2.609, 22.205], [-5.332, 2.606, 22.199], [-2.138, 2.606, 22.179], [-11.688, 2.606, 22.199], [-8.51, 5.609, 22.217], [-5.328, 5.608, 22.204], [-2.138, 5.604, 22.175], [-11.692, 5.608, 22.204], [-6.913, 4.095, 22.162], [-3.734, 4.104, 22.158], [-0.542, 4.104, 22.158], [-10.106, 4.095, 22.162], [-6.912, 1.116, 22.166], [-3.738, 1.107, 22.162], [-0.538, 1.107, 22.162], [-10.107, 1.116, 22.166]]}}], "notes_on_the_results": {"notes": ["in cell 1 the two interfaces together are rich in the semiconductor's anions, as the search could choose among a face's endings and add atoms; a real contact with fewer to draw on could have another barrier", "at electron barriers under 0.10 eV the Fermi level is inside r²SCAN's own conduction band, whose electrons may hold the barrier up", "the search could add or remove atoms at the chemical potentials given, as if from a reservoir, and the interface energy includes what that gained; had the two crystals been their only source, with pure elements left over or the alloy's proportions shifted, the same cells would give 1.90 J/m², or less if those elements reacted in turn"]}, "run_times": ["structure search with the learned potential PET-MAD, 3 runs (118 to 177 atoms): 645 to 1,211 s each on 16 vCPUs (AMD EPYC).", "r²SCAN relaxation in our DFT code, 2 runs (118 to 177 atoms): 112 to 575 s each on 16 vCPUs (AMD EPYC).", "r²SCAN single point in our DFT code (118 atoms): 528 s on 16 vCPUs (Intel Xeon).", "r²SCAN single point in our DFT code (177 atoms): 160 s on 16 vCPUs (AMD EPYC)."]}